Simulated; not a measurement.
{"material": "amorphous AlN", "defect": "Si in place of Al", "method": "These results are calculated by density functional theory, in the hybrid HSE06 unless a key names another functional. The film is modelled by 6 periodic cells, with no surface, which were chosen from 12 for a low energy and a wide gap. First the learned potential PET-MAD-S 1.6 quenched them from the melt at about 100 K/ps, with springs to keep hot anions from pairing. r²SCAN then aged each by keeping whichever of over 100 local disturbances lowered it, and r²SCAN+rVV10 relaxed it to zero stress. Plain r²SCAN then relaxed its atoms once more. Each site is a random Al atom of a cell. The film only relaxes about the defect, and isn't melted or annealed with it, so an impurity that was there during growth may be bonded otherwise. Our plane-wave PAW DFT code relaxed each charge at fixed volume and spin, first in r²SCAN (500 eV) from distorted starts and from the neighbouring charges' structures, and then in HSE06 (450 eV) from the best of those, at the k-point (¼, ¼, ¼), with Γ too for the band edges. Spin–orbit coupling and zero-point motion are left out. Charged cells have Kumagai and Oba's correction, and vertical levels that of Gake et al., both in our own code, with the film's dielectric constants from perturbation theory in r²SCAN, at Γ in one to three of its cells.", "known_error": "In our tests, mostly on vacancies, H and main-group guests in oxides and nitrides, a site's thermodynamic level in HSE06 moved by 0.05 eV in VASP at the same structures (root mean square), by 0.2 in a cell four times as large, and by 0.2 with 60% more starts, which moved a mean of six sites by 0.1. Most hardly moved, and a few by 1 eV or more. Those starts moved HSE06's vertical levels by 0.4 eV, and formation energies in both HSE06 and r²SCAN by 0.2, apart from two sites in Si₃N₄. Where we compared them, HSE06's gaps of such cells lay from about 1.5 eV under measured ones (SiO₂ and AlN) to about 1 over (Nb₂O₅), so whether a level near an edge is in a real film's gap isn't settled.", "check_against_measurements": "We found no measured level of an identified defect in an amorphous nitride. In HSE06, eleven vertical levels in amorphous oxides were 0.9 eV from measured absorption, photoemission and detrapping energies (root mean square), which misses our bar of 0.6, though an absorption also has the attraction that these leave out. The error in a change was 1.2 eV, against 2.1 for predicting none. HSE06's thermodynamic levels in two silicate glasses failed against redox potentials in melts: under 80% of pairs were in order, and changes were worse than predicting none. A melt compensates each charge and these cells don't, and the errors follow the defect's charge, by about 1 eV for each unit.", "definitions": "A level is the Fermi level at which two relaxed charges are equal in energy, whatever barrier lies between them. A vertical level keeps the atoms of its first charge, and has no attraction between electron and hole. Each method's edges are its own highest filled and lowest empty levels of the same cell with nothing added. They can be tail states, and they and the film's own traps can lie on the miscoordinated atoms that a fast quench leaves. U is the level at which a charge gains an electron less that at which it loses one. It is given only at sites where every carrier is on or beside the defect, and the spin on the Si changes in both steps with no bond between anions made or broken, so its mean needn't be the difference of the mean levels. A carrier counts as spread if under about half of it lies in a sphere of 15 atoms' volume. So small a cell can't hold a shallow, hydrogen-like state. A state with no unpaired electron is spin-restricted. Each method has its own state of each charge, which is the lowest that it found, except that one with a spread carrier has to be 0.7 eV lower to count, and one with a carrier trapped elsewhere 0.5 eV. Charges that weren't tried can be lower, as the film itself can trap further carriers. A bond is any contact within 0.45 Å of the covalent radii's sum that no third atom bridges at over 80°. Formation energies have the Fermi level at the method's own valence edge, and exchange atoms with Si and fcc Al. They leave out what the glass itself gained, where undoing the defect shows a gain. If the Si held all the change, its formal valence would be the charge plus 3. An atom's spin or share is that in its Voronoi cell.", "charges_tried": ["+1", "0", "−1"], "site": "5 of 6", "place_angstrom": [6.12, 6.61, 7.74], "bonds_of_the_Al_that_was_there_in_r2scan": "N at 1.83, N at 1.87, N at 1.92, N at 1.96 Å", "the_host_cells_atoms_by_number_of_bonds_in_r2scan": {"Al": {"3": 2, "4": 50, "5": 2}, "N": {"3": 3, "4": 48, "5": 3}}, "structure_before_relaxing_made_from_the_r2scan_host": {"lattice_angstrom": [[10.479, -0.015, 0.032], [-0.015, 10.631, 0.062], [0.032, 0.062, 10.522]], "positions_angstrom": {"Al1": [3.15, 1.69, 5.89], "Al2": [1.75, 6.84, 5.74], "Al3": [10.29, 4.78, 3.6], "Al4": [6.52, 10.63, 10.24], "Al5": [8.08, 7.09, 2.48], "Al6": [2.25, 2.77, 8.8], "Al7": [0.48, 4.71, 6.62], "Al8": [5.97, 8.87, 3.47], "Al9": [9.98, 8.97, 7.02], "Al10": [8.47, 1.55, 9.95], "Al11": [3.83, 9.45, 5.52], "Al12": [2.97, 8.74, 2.9], "Al13": [4.85, 1.46, 7.86], "Al14": [4.55, 6.6, 1.9], "Al15": [8.0, 0.51, 7.07], "Al16": [7.97, 5.59, 5.41], "Al17": [8.32, 9.63, 1.28], "Al18": [0.63, 9.84, 2.33], "Al19": [9.01, 6.24, 8.34], "Al20": [2.17, 10.35, 8.19], "Al21": [5.87, 0.84, 5.16], "Al22": [10.29, 8.22, 10.36], "Al23": [2.81, 4.69, 3.76], "Al24": [1.4, 5.69, 9.27], "Al25": [7.61, 2.98, 6.95], "Al26": [4.69, 9.55, 8.3], "Al27": [9.5, 5.53, 0.59], "Al28": [3.67, 4.59, 6.86], "Al29": [9.61, 3.19, 1.52], "Al30": [6.46, 1.45, 2.33], "Al31": [1.29, 6.65, 1.68], "Al32": [5.45, 3.51, 4.5], "Al33": [6.77, 8.62, 6.18], "Al34": [7.8, 8.93, 8.92], "Al35": [0.27, 1.67, 6.6], "Al36": [8.44, 10.18, 4.32], "Al37": [1.11, 10.14, 5.19], "Al38": [10.3, 7.6, 4.13], "Al39": [8.29, 2.49, 4.54], "Al40": [2.15, 4.25, 1.29], "Al41": [4.29, 5.2, 9.83], "Al42": [3.2, 1.28, 3.08], "Al43": [3.3, 7.14, 7.7], "Al44": [6.4, 7.1, 0.09], "Al45": [0.46, 1.57, 3.57], "Al46": [6.67, 4.56, 1.71], "Al47": [0.76, 0.87, 0.32], "Al48": [4.6, 3.0, 1.59], "Al49": [9.87, 3.48, 9.01], "Al50": [4.78, 6.69, 4.98], "Al51": [3.08, 8.1, 10.41], "Al52": [7.17, 4.3, 9.81], "Al53": [3.65, 0.27, 0.32], "N54": [0.52, 8.19, 5.66], "N55": [8.35, 9.56, 6.15], "N56": [5.46, 4.02, 0.19], "N57": [6.38, 1.46, 6.85], "N58": [1.44, 0.96, 2.08], "N59": [7.03, 8.83, 0.12], "N60": [2.55, 4.32, 9.96], "N61": [4.51, 6.86, 0.05], "N62": [4.45, 1.88, 4.63], "N63": [1.21, 5.18, 4.79], "N64": [0.7, 3.12, 7.72], "N65": [4.61, 1.12, 1.71], "N66": [10.1, 2.3, 10.51], "N67": [3.46, 7.63, 5.92], "N68": [1.12, 8.05, 2.85], "N69": [10.17, 9.85, 0.72], "N70": [7.52, 0.82, 0.94], "N71": [9.23, 7.23, 1.07], "N72": [8.23, 4.23, 0.87], "N73": [10.2, 10.42, 3.93], "N74": [2.76, 10.07, 4.18], "N75": [8.03, 3.07, 8.78], "N76": [2.99, 3.21, 2.56], "N77": [7.16, 3.85, 5.32], "N78": [7.3, 1.01, 3.95], "N79": [6.04, 3.28, 2.76], "N80": [4.96, 0.36, 9.4], "N81": [1.91, 5.82, 7.39], "N82": [6.17, 8.52, 7.93], "N83": [3.09, 8.7, 8.66], "N84": [1.46, 1.66, 5.15], "N85": [6.47, 6.35, 1.88], "N86": [8.98, 1.88, 6.21], "N87": [9.02, 6.21, 3.88], "N88": [6.53, 6.78, 5.82], "N89": [3.71, 0.08, 6.93], "N90": [3.1, 9.31, 1.16], "N91": [3.58, 2.82, 7.44], "N92": [2.9, 5.79, 2.19], "N93": [2.22, 0.99, 9.6], "N94": [9.24, 5.37, 6.74], "N95": [5.63, 9.62, 5.1], "N96": [1.43, 7.2, 10.4], "N97": [7.24, 6.08, 9.14], "N98": [9.44, 8.08, 8.59], "N99": [7.76, 8.91, 3.01], "N100": [4.2, 4.88, 5.02], "N101": [8.02, 0.14, 8.86], "N102": [0.66, 10.47, 7.12], "N103": [4.56, 7.74, 3.34], "N104": [0.38, 4.84, 1.72], "N105": [4.53, 5.74, 8.02], "N106": [10.12, 5.24, 9.42], "N107": [9.69, 2.97, 3.39], "Si108": [6.12, 6.61, 7.74]}}, "gap_in_hse06_ev": 3.39, "gap_in_r2scan_ev": 2.66, "levels": [{"charges": "+1/0", "above_valence_edge_in_hse06_ev": 2.68, "below_conduction_edge_in_hse06_ev": 0.71, "above_valence_edge_in_r2scan_ev": 2.07, "notes_on_hse06": ["Here a carrier lies mainly on the film's atoms beyond the defect's first neighbours at charge 0, in a trap that the film has anyway or that the defect made."]}, {"charges": "0/−1", "above_valence_edge_in_hse06_ev": 2.9, "below_conduction_edge_in_hse06_ev": 0.49, "above_valence_edge_in_r2scan_ev": 2.38, "notes_on_hse06": ["Here a carrier lies mainly on the film's atoms beyond the defect's first neighbours at charge 0, in a trap that the film has anyway or that the defect made."]}], "vertical_levels": [{"from_charge": "−1", "to_charge": "0", "above_valence_edge_in_hse06_ev": 1.15, "below_conduction_edge_in_hse06_ev": 2.24}], "states_in_hse06": [{"charge": "+1", "unpaired_electrons": 0, "lowest_of_the_charges_tried_at_fermi_levels": "below 2.68 eV", "formation_energy_in_r2scan_ev": -0.36, "correction_included_in_hse06_ev": 0.21, "bonds_of_the_added_Si": "N at 1.73, N at 1.75, N at 1.79, N at 1.82 Å", "unpaired_electrons_tried_in_either_method": [0], "starts": {"HSE06": 1, "r²SCAN": 7}, "largest_force_ev_per_angstrom": 0.017, "relaxed_positions_of_atoms_that_moved_over_0.15_angstrom": {"N88": [6.52, 6.73, 5.99]}}, {"charge": "0", "unpaired_electrons": 1, "carriers": "some trapped elsewhere in the film", "lowest_of_the_charges_tried_at_fermi_levels": "above 2.68 eV and below 2.90 eV", "formation_energy_in_r2scan_ev": 1.71, "bonds_of_the_added_Si": "N at 1.74, N at 1.75, N at 1.79, N at 1.81 Å", "atoms_with_most_spin": [{"atom": "Al8", "spin": 0.47, "from_the_added_atom_angstrom": 5.1, "bonds": "N at 1.89, N at 1.90, N at 1.95 Å"}, {"atom": "Al30", "spin": 0.1, "from_the_added_atom_angstrom": 7.3, "bonds": "N at 1.87, N at 1.91, N at 1.97, N at 1.99 Å"}], "other_minima": [{"uncorrected_energy_over_this_in_hse06_ev": 0.68, "unpaired_electrons": 1, "carriers": "on or beside the defect"}], "unpaired_electrons_tried_in_either_method": [1], "starts": {"HSE06": 3, "r²SCAN": 17}, "largest_force_ev_per_angstrom": 0.015, "relaxed_positions_of_atoms_that_moved_over_0.15_angstrom": {"Al8": [5.93, 9.1, 3.33], "Al30": [6.37, 1.32, 2.35], "Al38": [10.2, 7.71, 4.1], "N88": [6.52, 6.72, 6.0]}}, {"charge": "−1", "unpaired_electrons": 0, "carriers": "on or beside the defect", "lowest_of_the_charges_tried_at_fermi_levels": "above 2.90 eV", "formation_energy_in_r2scan_ev": 4.1, "correction_included_in_hse06_ev": 0.12, "bonds_of_the_added_Si": "N at 1.77, N at 1.80, N at 1.90 Å", "other_minima": [{"uncorrected_energy_over_this_in_hse06_ev": 0.43, "unpaired_electrons": 2, "carriers": "some trapped elsewhere in the film"}], "unpaired_electrons_tried_in_either_method": [0, 2], "starts": {"HSE06": 2, "r²SCAN": 32}, "largest_force_ev_per_angstrom": 0.026, "relaxed_positions_of_atoms_that_moved_over_0.15_angstrom": {"Al8": [6.14, 8.47, 3.69], "Al16": [7.87, 5.69, 5.49], "N82": [6.17, 8.31, 7.91], "N88": [6.57, 7.08, 4.99], "N97": [7.21, 6.08, 9.33], "Si108": [6.32, 6.42, 7.85]}}]}